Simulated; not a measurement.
{"material": "amorphous Zn₄₉Ge₂₂Hf₁₇Sn₁₂ oxide", "family": "amorphous oxide semiconductors", "design": {"base": "Zn", "second": "Sn", "second_percent": 12, "third": "Ge", "third_percent": 22, "fourth": "Hf", "fourth_percent": 17}, "nominal_atomic_percent": {"Ge": 8.76, "Hf": 6.77, "O": 60.16, "Sn": 4.78, "Zn": 19.52}, "method": "One cell of this glass, which learned potentials quenched from the melt and DFT then relaxed. One cell's values scatter about the glass's. Springs kept the hot anions from pairing. So fast a quench leaves more disorder than a real glass has, and the composition may really crystallise or unmix. VASP then calculated the cells in r²SCAN+rVV10 at one k-point, without spin. A cell counts as relaxed if no force is over 0.15 eV/Å. A learned potential proposes how the ions follow a strain or a field, and directions in which it slides are pinned. That can leave one cell's modulus a fifth too high. The moduli are Voigt's averages, an upper bound. Neighbours are counted within 1.32 times the cation's usual distance to its three nearest anions, and their means are over the cations. The mean bond length averages each kind of bond's median. The formation energy is from the elements' crystals and molecules, whose runs had their own cutoff and k-meshes, with no correction. The electrons' responses are plain r²SCAN's. The spectrum is of independent electrons on a finer mesh, with the empty bands raised by HSE06's shift. Tauc's line is fitted where α is 30,000 to 200,000 per cm, and no gap is given where it ends well below the cells' lowest transitions. The index is at 633 nm, from ε∞ in a finite field, with that spectrum's dispersion.", "check_against_measurements": {"summary": "Against measurements on dense films and bulk glasses of oxides and oxynitrides, this method's mean error, and its root-mean-square error in a change, were: density 1% low and 5% (45 cases); Young's modulus 18% low and 21% (29 cases); index 1% high and 3% (34 cases); dielectric constant κ 3% low and 37% (76 cases); Tauc gap 13% low and 23% (31 cases, and 1 with no value). Over amorphous materials of all sorts, they were 1% high and 2% for 50 bond lengths, and 1% high and 13% for 53 coordination numbers. No formation energy or thermal conductivity was compared.", "properties": {"density": {"bar": "met", "least_change_taken_as_resolved": "12%"}, "Young's modulus": {"bar": "missed, with an error in a change of 21% (23% among films), against a bar of 11% and 64% for predicting no change", "least_change_taken_as_resolved": "26%"}, "refractive index": {"bar": "missed, with an error in a change of 4.1% among films, against a bar of 3.5% and 19% for predicting no change", "least_change_taken_as_resolved": "7%"}, "dielectric constant κ": {"bar": "missed, with an error in a change of 37% (45% among films), against a bar of 15% and 90% for predicting no change", "least_change_taken_as_resolved": "57%"}, "mean bond length": {"bar": "missed, with an error in a change of 2.7% among films, against a bar of 2% and 22% for predicting no change", "least_change_taken_as_resolved": "4%"}, "mean coordination number": {"bar": "missed, with an error in a change of 13% (15% among films), against a bar of 10% and 69% for predicting no change", "least_change_taken_as_resolved": "17%"}}}, "atoms_in_the_cell": {"Ge": 9, "Hf": 7, "O": 60, "Sn": 4, "Zn": 20}, "density_g_per_cm3": 6.352, "youngs_modulus_gpa": 112.933, "mean_coordination": 4.975, "mean_bond_length_angstrom": 1.993, "formation_energy_ev_per_atom": -2.116, "bulk_modulus_gpa": 89.138, "shear_modulus_gpa": 43.812, "failures": [], "structure_from_the_learned_potential": {"cubic_cell_side_angstrom": 10.695, "positions_angstrom": {"Ge": [[4.617, 2.473, 10.347], [9.93, 6.944, 9.56], [1.545, 9.836, 6.008], [6.601, 1.895, 4.159], [4.951, 7.367, 1.688], [9.923, 7.51, 3.406], [6.367, 7.78, 4.968], [1.615, 7.165, 1.081], [4.57, 9.965, 8.312]], "Hf": [[7.22, 5.371, 2.342], [0.356, 6.622, 6.466], [0.551, 1.853, 4.808], [7.945, 3.966, 10.11], [4.869, 4.735, 4.528], [3.173, 4.285, 7.313], [1.765, 1.437, 1.843]], "O": [[1.869, 5.435, 0.715], [5.851, 3.664, 10.663], [9.882, 7.84, 5.141], [3.816, 5.378, 8.858], [9.378, 9.028, 2.745], [9.893, 3.114, 3.929], [7.87, 9.581, 0.536], [0.552, 10.67, 0.101], [6.365, 3.592, 3.585], [2.778, 10.512, 5.006], [3.188, 7.251, 2.154], [5.454, 0.989, 0.181], [2.094, 2.492, 6.282], [2.309, 8.135, 10.481], [10.502, 7.614, 0.417], [4.417, 0.488, 7.101], [5.132, 5.533, 2.08], [2.154, 2.211, 3.583], [0.2, 2.69, 0.848], [9.888, 5.19, 9.753], [2.846, 10.569, 2.067], [5.109, 9.194, 1.963], [5.09, 1.039, 4.055], [6.777, 7.406, 2.07], [0.778, 5.584, 4.831], [10.071, 2.285, 6.443], [6.237, 9.677, 8.91], [6.991, 4.81, 8.532], [7.471, 5.756, 0.317], [8.334, 3.869, 1.55], [8.348, 7.574, 9.046], [3.982, 8.375, 7.888], [3.437, 10.469, 9.588], [9.08, 0.217, 8.904], [7.797, 1.093, 3.144], [6.802, 7.556, 6.662], [3.258, 2.727, 0.782], [9.212, 2.936, 8.788], [8.506, 1.69, 0.324], [0.28, 7.587, 8.322], [4.692, 8.237, 4.653], [7.103, 2.155, 5.848], [3.219, 4.603, 3.528], [1.492, 10.413, 7.677], [0.01, 0.957, 2.81], [4.603, 3.342, 5.973], [1.337, 5.064, 7.483], [1.769, 8.09, 5.943], [0.12, 10.583, 5.271], [6.901, 1.796, 8.57], [8.189, 10.321, 6.508], [3.8, 5.736, 6.016], [7.273, 9.073, 4.289], [4.013, 2.674, 8.676], [8.989, 6.034, 3.222], [5.155, 7.274, 10.577], [1.157, 2.59, 9.057], [6.457, 6.075, 4.439], [9.374, 5.384, 6.565], [0.863, 7.321, 2.734]], "Sn": [[9.237, 2.232, 2.221], [7.247, 0.396, 10.033], [8.463, 1.439, 7.243], [10.319, 1.53, 9.865]], "Zn": [[9.659, 4.813, 4.671], [4.098, 10.209, 0.674], [5.536, 2.09, 7.207], [3.435, 4.537, 1.616], [9.054, 9.713, 4.901], [7.744, 8.951, 7.718], [7.704, 5.978, 7.283], [1.539, 9.537, 9.406], [4.093, 9.938, 3.607], [7.18, 9.408, 2.402], [7.176, 7.719, 10.658], [3.525, 7.188, 9.346], [9.899, 9.514, 0.955], [5.559, 5.428, 9.714], [0.858, 4.188, 10.364], [3.529, 1.707, 5.055], [2.181, 6.175, 3.731], [10.565, 3.786, 7.609], [3.684, 7.652, 6.165], [2.458, 1.43, 7.968]]}}, "structure_relaxed_by_dft": {"cubic_cell_side_angstrom": 10.669, "positions_angstrom": {"Ge": [[4.608, 2.454, 10.324], [9.901, 6.93, 9.552], [1.539, 9.806, 5.983], [6.591, 1.884, 4.142], [4.944, 7.356, 1.712], [9.887, 7.499, 3.414], [6.356, 7.754, 4.944], [1.618, 7.168, 1.104], [4.561, 9.945, 8.278]], "Hf": [[7.211, 5.346, 2.34], [0.342, 6.606, 6.469], [0.556, 1.857, 4.79], [7.921, 3.937, 10.071], [4.856, 4.733, 4.494], [3.168, 4.271, 7.281], [1.766, 1.418, 1.82]], "O": [[1.875, 5.438, 0.71], [5.835, 3.651, 10.665], [9.826, 7.813, 5.155], [3.806, 5.361, 8.834], [9.35, 9.027, 2.766], [9.863, 3.109, 3.917], [7.866, 9.56, 0.542], [0.561, 10.643, 0.102], [6.359, 3.579, 3.558], [2.801, 10.462, 5.003], [3.179, 7.253, 2.169], [5.437, 0.965, 0.184], [2.092, 2.494, 6.269], [2.31, 8.143, 10.471], [10.471, 7.598, 0.439], [4.438, 0.494, 7.059], [5.111, 5.521, 2.127], [2.165, 2.171, 3.571], [0.208, 2.684, 0.843], [9.857, 5.173, 9.734], [2.805, 10.492, 2.048], [5.106, 9.188, 1.944], [5.081, 1.029, 4.019], [6.772, 7.387, 2.087], [0.784, 5.547, 4.854], [10.058, 2.281, 6.423], [6.225, 9.652, 8.892], [6.953, 4.768, 8.5], [7.426, 5.74, 0.303], [8.336, 3.87, 1.529], [8.324, 7.556, 9.012], [3.951, 8.358, 7.864], [3.411, 10.481, 9.532], [9.067, 0.213, 8.882], [7.792, 1.077, 3.129], [6.755, 7.553, 6.653], [3.236, 2.704, 0.776], [9.203, 2.933, 8.753], [8.477, 1.704, 0.311], [0.299, 7.595, 8.327], [4.67, 8.163, 4.584], [7.103, 2.162, 5.831], [3.185, 4.569, 3.522], [1.464, 10.388, 7.649], [0.004, 0.952, 2.795], [4.6, 3.328, 5.934], [1.344, 5.071, 7.493], [1.75, 8.056, 5.922], [0.126, 10.56, 5.228], [6.894, 1.811, 8.571], [8.175, 10.311, 6.49], [3.798, 5.72, 5.987], [7.228, 9.087, 4.291], [4.011, 2.671, 8.647], [8.981, 6.01, 3.199], [5.127, 7.258, 10.569], [1.17, 2.584, 9.03], [6.482, 6.039, 4.442], [9.34, 5.371, 6.571], [0.859, 7.323, 2.758]], "Sn": [[9.22, 2.233, 2.206], [7.231, 0.39, 10.017], [8.452, 1.448, 7.232], [10.31, 1.528, 9.838]], "Zn": [[9.622, 4.8, 4.678], [4.052, 10.15, 0.644], [5.536, 2.115, 7.195], [3.429, 4.516, 1.609], [9.023, 9.722, 4.864], [7.738, 8.929, 7.686], [7.657, 5.968, 7.267], [1.489, 9.474, 9.348], [4.075, 9.902, 3.576], [7.155, 9.413, 2.402], [7.155, 7.708, 10.635], [3.5, 7.165, 9.329], [9.887, 9.511, 0.981], [5.544, 5.421, 9.709], [0.871, 4.189, 10.332], [3.539, 1.684, 5.053], [2.173, 6.162, 3.739], [10.561, 3.781, 7.587], [3.676, 7.64, 6.135], [2.469, 1.409, 7.964]]}}, "run_times": ["melt and quench on the learned potential PET-MAD-S 1.6 (with VASP's single points, to correct its pressure), 6 runs (100 to 103 atoms): 2,064 to 4,238 s each on 16 vCPUs (AMD EPYC).", "r²SCAN+rVV10 relaxation in VASP, 6 runs (100 to 103 atoms): 745 to 7,053 s each on 16 vCPUs (AMD EPYC, Intel Xeon).", "r²SCAN response to a field in VASP, 4 runs (103 atoms): 2,554 to 3,652 s each on 16 vCPUs (AMD EPYC).", "r²SCAN+rVV10 force constants in VASP, 4 runs (103 atoms): 1,612 to 2,168 s each on 16 vCPUs (AMD EPYC).", "r²SCAN+rVV10 elastic constants in VASP, 6 runs (100 to 103 atoms): 3,389 to 15,531 s each on 16 vCPUs (AMD EPYC, Intel Xeon).", "HSE06 levels in VASP, 4 runs (103 atoms): 240 to 410 s each on 16 vCPUs (AMD EPYC, Intel Xeon).", "r²SCAN optical spectrum in VASP, 4 runs (103 atoms): 1,191 to 2,224 s each on 16 vCPUs (AMD EPYC, Intel Xeon)."]}